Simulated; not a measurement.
{"formula": "CsTlWS4", "space_group": "P2_1/m", "property": "refractive index and optical absorption", "method": {"name": "r²SCAN+rVV10 by independent particles, moved to HSE06's gap, without excitons, local fields, phonons or spin–orbit coupling", "program": "dft", "known_error": "In our tests on 54 crystals with direct gaps over 1.2 eV, it missed the refractive index measured below the gap by 3% on average, while Abbe numbers were about a quarter too high, and absorption near the edge was often only half the measured."}, "notes": ["If p, d or f levels of Tl and W form a band edge, spin–orbit coupling mixes them, which can brighten a weak or forbidden transition, though not one that parity forbids, and can shrink the spread between polarisations.", "The onsets share the error of HSE06's gap. In our tests on 150 semiconductors to which it gave 1 to 4 eV, HSE06 missed the measured gap by 0.3 eV on average, and was up to about 1 eV too narrow in ionic ones.", "Coordinates of k are in the reciprocal axes of the conventional cell.", "The remaining notes are on the crystal's structure and ground state.", "The gap in r²SCAN+rVV10 is typically 20 to 30% too narrow, by our tests."], "caution": "Some of these results are doubtful; see the notes after them.", "values": {"refractive_index_at_long_wavelengths": 2.36, "electronic_permittivity": 5.55, "refractive_index_at_589_nm": 2.55, "refractive_index_at_589_nm_by_polarisation": {"at 7° from c": 2.43, "along b": 2.59, "nearly perpendicular to the bc plane": 2.63}, "birefringence_at_long_wavelengths": 0.136, "birefringence_at_589_nm": 0.199, "abbe_number": 7.6, "onset_of_direct_absorption_at_1_per_μm_eV": 2.87, "onset_above_band_gap_eV": 0.13, "onset_of_direct_absorption_at_10_per_μm_eV": 3.12, "direct_absorption_at_589_nm_per_μm": 0, "efficiency_of_an_ideal_solar_cell_0.5_μm_thick_by_direct_absorption_percent": 5.8}, "structure": {"cell": {"a": 6.467, "b": 6.989, "c": 10.123, "beta": 112.26}, "sites": [["Cs", "2e", 0.0974, 0.25, 0.385], ["Tl", "2e", 0.2934, 0.25, 1.005], ["W", "2e", 0.6671, 0.25, 0.7729], ["S", "2e", 0.818, 0.25, 0.0095], ["S", "2e", 0.9413, 0.25, 0.6955], ["S", "4f", 0.5375, 0.4946, 0.3027]], "relaxed_in": "r²SCAN+rVV10", "starting_structure": "a calculated one from the Alexandria database"}, "ground_state": {"method": "r²SCAN+rVV10", "program": "dft", "energy_above_hull_meV_per_atom": 0, "magnetic_order": "none"}, "notes_on_the_results": {"notes": ["Every transition is moved up by 0.60 eV, which makes the least direct gap 2.87 eV, as in HSE06. The band gap in HSE06 is 2.73 eV, and without phonons nothing is absorbed between the two.", "The transition across r²SCAN+rVV10's least direct gap, at the zone-boundary point k = (0.5, 0, −0.5), is weak: its Kane energy 2|p|²/m is 0.61 eV, as a mean over polarisations. That is summed over the 2 transitions within about 0.03 eV of the lowest. The first transition at that point whose mean Kane energy is 1 eV or more lies 0.26 eV higher.", "Some polarisation reaches 1 per μm at 2.87 eV, and at 3.19 eV all of them do, a spread of 0.33 eV. The first polarisation lies at 3° from a and the last perpendicular to the ab plane, 87° apart.", "Up to 10 eV, the mean ε₂, smoothed by 0.1 eV, has peaks of 5.9 at 3.5 eV, 7.4 at 4.8 eV, 6.5 at 6.3 eV and 6.9 at 7.3 eV.", "Sunlight (AM1.5G) offers 3.7 mA/cm² above the band gap of 2.73 eV, of which a film 500 nm thick on a mirror, with no reflection at its front, absorbs 2.6 by direct transitions. With only the radiative loss of a perfect absorber with that gap, a film's efficiency would be 5.8%.", "Spin–orbit coupling, which is left out, narrows the least direct gap by 0.05 eV, and may move the onsets by as much.", "The remaining notes are on the crystal's structure and ground state.", "The crystal's relaxation moved far from the starting structure."]}, "run_times": {"this_property": ["HSE06 single point with band energies (14 atoms, 24 k-points, bands at 9 k-points): 27 s on 16 vCPUs (Intel Xeon).", "r²SCAN+rVV10 single point with independent-particle optics (14 atoms, 40 k-points, 145 bands, k·p interpolation between the k-points): 1.8 min on 4 vCPUs (Intel Xeon).", "r²SCAN+rVV10 single point with independent-particle optics (14 atoms, 40 k-points, 1 k-point for the optics, 37 empty bands): 53 s on 4 vCPUs (Intel Xeon).", "Together these used 18 vCPU-minutes."]}}